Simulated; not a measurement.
{"formula": "ScMn2", "space_group": "Cmcm", "property": "relaxed structure and ground state", "method": {"name": "r²SCAN", "program": "VASP 6.6.1", "in_general": "The crystal is relaxed with density functional theory in VASP, a plane-wave PAW code, using r²SCAN, a meta-GGA functional, with spin. DFT starts from a learned potential's guess (PET-MAD or PET-OMat) where that lies near the starting structure, and from the starting structure too where the guess goes far. A few collinear magnetic orders are tried wherever a moment survives, and the relaxation keeps the starting symmetry unless such an order lowers it. All this is at 0 K, for perfectly ordered crystals, without zero-point energy, spin–orbit coupling, a Hubbard U or long-range dispersion forces. VASP gives the energies, forces and stresses, and our own optimiser moves the atoms and the cell, with the stress corrected for the finite cutoff.", "caveats": ["In our tests r²SCAN made most magnetic metals' net moments too large, a few by over half. A weak moment can be several times too large, and even a large one may not be real."]}, "notes": ["In our tests r²SCAN made most magnetic metals' net moments too large, a few by over half. A weak moment can be several times too large, and even a large one may not be real."], "caution": "Some of these results are doubtful; see the notes after them.", "values": {"volume_Å3_per_atom": 17.3, "density_g_per_cm3": 4.95, "formation_energy_eV_per_atom": -0.129, "cohesive_energy_eV_per_atom": 3.62, "band_gap_eV": 0.0, "magnetic_order": "antiferromagnetic", "net_spin_moment_μB_per_formula_unit": 0.0, "largest_atomic_spin_moment_μB": 3.57}, "structure": {"cell": {"a": 5.353, "b": 9.073, "c": 8.55}, "sites": [["Sc", "8f", 0, 0.3319, 0.0692], ["Mn", "4a", 0, 0, 0], ["Mn", "4c", 0, 0.8256, 0.25], ["Mn", "8g", 0.2432, 0.0937, 0.25]], "relaxed_in": "r²SCAN", "starting_structure": "a calculated one from the Materials Project", "before_relaxation": {"space_group": "P6_3/mmc", "cell": {"a": 5.342, "c": 8.235}, "sites": [["Sc", "4f", "1/3", "2/3", 0.0659], ["Mn", "2a", 0, 0, 0], ["Mn", "6h", 0.829, 0.658, 0.25]]}}, "notes_on_the_results": {"notes": ["Relaxed ScMn₂: space group Cmcm, 12 atoms in the primitive cell, 17.30 Å³ per atom, 4.95 g/cm³", "The crystal began in space group P6_3/mmc with 12 atoms in the primitive cell, and lost some of that symmetry.", "Neighbours: Sc has 12 Mn at 2.96 to 3.15 Å and 4 Sc (1 at 3.09, 1 at 3.27 and 2 at 3.28 Å). Mn1 has 6 Mn (4 at 2.64 and 2 at 2.66 Å) and 6 Sc (2 at 3.07 and 4 at 3.14 Å) [icosahedron]. Mn2 has 6 Mn (2 at 2.51, 2 at 2.66 and 2 at 2.76 Å) and 6 Sc (2 at 3.08 and 4 at 3.09 Å) [icosahedron]. Mn3 has 6 Mn at 2.51 to 2.76 Å and 6 Sc (2 at 2.96, 2 at 3.13 and 2 at 3.15 Å) [icosahedron].", "DFT ends in this structure both from the starting structure and from a learned potential's guess.", "Formation energy: −0.129 eV per atom, from hcp Sc (space group P6_3/mmc, ferromagnetic in r²SCAN, unlike the real metal; the moments lower it by about 40 meV per atom) and antiferromagnetic δ-Mn (space group Im-3m, lower in r²SCAN than its usual form).", "Cohesive energy: 3.62 eV per atom, from free atoms. The elements' own are Sc 4.02, Mn 3.23.", "Magnetism: antiferromagnetic, with no net moment. Spins are opposed in all of the Mn2–Mn3 pairs at 2.51 Å and in none of the Mn3–Mn3 pairs at 2.60 Å. The moments within atomic spheres, whose radii are about 0.4 of each atom's shortest bond and so grow with it, are Sc ±0.05, Mn1 ±3.57, Mn2 ±3.52, Mn3 ±3.48 μB.", "This is the lowest state found from 25 collinear starts. On the structure relaxed from parallel spins, rougher runs with fewer k-points give the states these energies in meV per Mn, by the share of Mn–Mn pairs that are opposed: this order (8/9 at 2.60 Å, none at 2.74 Å and none at 4.41 Å), −38; 2/3 at 2.60 Å, 2/3 at 2.74 Å and 2/3 at 4.41 Å, −30; 2/3 at 2.60 Å, 2/3 at 2.74 Å and 1/3 at 4.41 Å, −18.5; 2/3 at 2.60 Å, 1/3 at 2.74 Å and 1/3 at 4.41 Å, −6.4; 2/3 at 2.60 Å, none at 2.74 Å and none at 4.41 Å, 0. With each relaxed and with the full k-points, this state lies 80 meV per Mn below the state that parallel spins led to. Some spins of a parallel start turned over by themselves, so there is no relaxed parallel state to compare with. The list leaves out further states, from +11.9 up.", "By our own fit to the orders' energies, the couplings compete. So a non-collinear order, which this search leaves out, is likely to be lower.", "This order ends lower than in the list, after a relaxation that strains the crystal by up to 3.7% and shifts atoms by up to 0.10 Å.", "Band gap (r²SCAN): none, so it is a metal. The density of states at the Fermi level, averaged over about 0.1 eV, is 0.60 per eV per atom."]}, "run_times": {"this_calculation": ["VASP, r²SCAN single point, 14 runs (12 atoms, spin-polarised, light settings): from 6.7 min (48 k-points) to 2.3 h (144 k-points) on 4 vCPUs (AMD EPYC), summing to 7.1 h.", "VASP, r²SCAN single point, 48 runs (spin-polarised): from 8.1 min (12 atoms, 144 k-points, light settings) to 5.7 h (24 atoms, 160 k-points) on 16 vCPUs, summing to 34 h.", "The learned potential PET-OMat, finite-difference Hessian to precondition DFT's relaxation, 17 runs: from 8 s to 14 s (both of those: 12 atoms) on 4 vCPUs, summing to 3.3 min.", "VASP, r²SCAN relaxation, 14 runs (12 atoms, spin-polarised): from 18 min (144 k-points, 2 steps) to 4.8 h (144 k-points, 9 steps) on 16 vCPUs, summing to 25 h.", "VASP, r²SCAN relaxation, 3 runs (spin-polarised): from 90 min (12 atoms, 144 k-points, 9 steps) to 4.7 h (24 atoms, 54 k-points, 12 steps) on 32 vCPUs, summing to 9.4 h.", "VASP, r²SCAN single point with band energies (24 atoms, 128 k-points, bands at 78 k-points, spin-polarised): 2.0 h on 32 vCPUs (AMD EPYC).", "Together these used 1338 vCPU-hours."]}}